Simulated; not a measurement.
{"formula": "NaTl2RhF6", "space_group": "Fm-3m", "property": "electric field gradients and quadrupole couplings", "method": {"name": "r²SCAN", "program": "dft", "known_error": "In our tests on 74 crystals, 83 quadrupole couplings of various elements lay typically 10% from the measured ones, and within 25% four times in five, though small ones can be far off."}, "notes": ["The gradients are for atoms at rest. Vzz is the tensor's principal value of largest size.", "Spin–orbit coupling is left out, which can move the gradients at and beside Tl. In our tests it moved some heavy elements' by next to nothing, and Bi's in Bi₂Se₃ by over half.", "The remaining notes are on the crystal's structure and ground state.", "In our tests on compounds of Rh, Ir, Pd, Pt or Au with oxygen or a halogen, the gap in r²SCAN was typically 30 to 50% narrower than HSE06's, which may itself be too wide.", "With spin–orbit coupling a gap in r²SCAN is usually too narrow, so it needn't be nearer the real one than the gap without."], "values": {"sites": {"Na": {"Vzz_1e21_V_per_m2": 0.0}, "Tl": {"Vzz_1e21_V_per_m2": 0.0}, "Rh": {"Vzz_1e21_V_per_m2": 0.0}, "F": {"Vzz_1e21_V_per_m2": 13.6, "asymmetry": 0.0, "Vzz_axis": "along ⟨100⟩ (towards a neighbouring Rh)"}}}, "structure": {"cell": {"a": 8.484}, "sites": [["Na", "4a", 0, 0, 0], ["Tl", "8c", 0.25, 0.25, 0.25], ["Rh", "4b", 0.5, 0.5, 0.5], ["F", "24e", 0.2657, 0, 0]], "relaxed_in": "r²SCAN", "starting_structure": "a measured one from the Crystallography Open Database"}, "ground_state": {"method": "r²SCAN", "program": "dft", "energy_above_hull_meV_per_atom": 0, "magnetic_order": "none"}, "notes_on_the_results": {"notes": ["Among the atoms of F, Vzz lies along 3 different directions.", "By Löwdin's projections, F's p orbital along the axis of Vzz holds 1.75 electrons, and the two across it 1.93 each on average. These counts move charge from anions to cations, so they compare only between sites with like neighbours, and to about 0.03 electron. In our tests an imbalance of under 0.2 electron followed the gradient poorly."]}, "run_times": {"this_property": ["r²SCAN single point with electric field gradients (10 atoms, 7×7×7 k-mesh): 7 s on 4 vCPUs (AMD EPYC).", "r²SCAN single point (10 atoms, 7×7×7 k-mesh): 6 s on 4 vCPUs (AMD EPYC).", "Together these used 52 vCPU-seconds."]}}